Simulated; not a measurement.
{"formula": "FeCo2GaN", "space_group": "P4/mmm", "property": "band gap", "method": {"name": "HSE06, without phonons or spin–orbit coupling", "program": "dft", "known_error": "In our tests HSE06 left no gap in two magnets that are measured to have one of about 1 eV or more."}, "notes": ["The calculation keeps the crystal's symmetry, so it could miss a gap that needs orbitals or charges to order, or atoms to pair.", "The remaining notes are on the crystal's structure and ground state.", "r²SCAN can give a metal moments that are too large, or that the real one lacks, and can choose the wrong order.", "r²SCAN puts the magnetic metals Cr, Fe and Co too low in energy beside many of their compounds, so this crystal's energy above the hull may be too high."], "caution": "The crystal's structure or ground state is in some doubt; see the notes after the results.", "values": {"band_gap_eV": 0.0}, "structure": {"cell": {"a": 3.721, "c": 3.787}, "sites": [["Fe", "1a", 0, 0, 0], ["Co", "2e", 0, 0.5, 0.5], ["Ga", "1c", 0.5, 0.5, 0], ["N", "1b", 0, 0, 0.5]], "relaxed_in": "r²SCAN", "starting_structure": "a calculated one from the Alexandria database"}, "ground_state": {"method": "r²SCAN", "program": "dft", "energy_above_hull_meV_per_atom": 269, "band_gap_eV": 0.0, "magnetic_order": "antiferromagnetic"}, "notes_on_the_results": {"notes": ["The remaining notes are on the crystal's structure and ground state.", "In its magnetic order, a distortion shifts atoms by up to 0.03 Å, which is averaged out in the structure that is given."]}, "run_times": {"this_property": ["HSE06 single point with band energies, 2 runs (10 atoms, 144 k-points, bands at 6 k-points, spin-polarised): 45 to 49 s each on 16 vCPUs (AMD EPYC).", "PBEsol+U single point, 2 runs (10 atoms, 32 k-points, spin-polarised): 5 s each on 4 vCPUs (AMD EPYC).", "PBEsol+U search for the lowest filling of the orbitals (10 atoms, 32 k-points, spin-polarised, light settings): 30 s on 4 vCPUs (AMD EPYC).", "Together these used 28 vCPU-minutes."]}}